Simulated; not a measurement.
{"formula": "MgSc2S4", "space_group": "Fd-3m", "property": "point defect", "of": {"defect": "Nd on Sc's site"}, "method": {"name": "HSE06 supercell at one k-point, with the atoms held where r²SCAN left them after a search in PBEsol, and corrected for its size, with the 4f electrons of Nd held in the core, as many as Nd³⁺ has", "program": "VASP 6.6.1, with our DFT code for the band gap and the permittivities, and pydefect 0.10.1 for the correction", "known_error": "This sort of defect wasn't checked systematically, but donors' levels deeper than 0.1 eV were 0.3 eV from measured ones on average, and anion vacancies' 0.5 eV; any level at which the 4f shell of Nd gains or loses an electron is missing, and so is any charge that needs one."}, "notes": ["VASP then ran HSE06 on one of the defect's structures and on the perfect cell, with the atoms held. Those are the states that were stable in r²SCAN or might become so, and the hybrid hasn't tested any other charge. The valence-band top is the perfect cell's highest level, moved by r²SCAN's step from its k-point to the true top, and the gap of 2.6 eV is HSE06's by our DFT code.", "The 4f electrons of Nd are held in the core, so any band edge, level or trapping that they would bring is left out.", "An electron that might trap itself beside it wasn't sought. Only the nearest neighbours are listed, so longer bonds may be left out.", "The remaining notes are on the crystal's structure and ground state.", "The gap in r²SCAN is typically 20 to 30% too narrow, by our tests."], "caution": "Some of these results are doubtful; see the notes after them.", "structure": {"origin_choice": 2, "cell": {"a": 10.663}, "sites": [["Mg", "8a", 0.125, 0.125, 0.125], ["Sc", "16d", 0.5, 0.5, 0.5], ["S", "32e", 0.2577, 0.2577, 0.2577]], "relaxed_in": "r²SCAN", "starting_structure": "a measured one from the Crystallography Open Database"}, "values": {"host_band_gap_eV": 2.63, "stable_charges": [0], "transition_levels": []}, "ground_state": {"method": "r²SCAN", "program": "our DFT code", "energy_above_hull_meV_per_atom": 0, "magnetic_order": "none"}, "notes_on_the_results": {"notes": ["Charges from +2 to −2 were calculated, in a supercell of 56 atoms whose images lie 10.7 Å apart. There, at one mean-value k-point, away from Γ, VASP relaxed 14 defect structures with PBEsol, and then, with r²SCAN, the best at each charge that the defect held. A relaxation stops, often at its first step in the second functional, once it is predicted to gain under 4 meV more in the first or 8 meV in the second, and that gain is counted. One that runs out of steps may have up to 50 meV left. The size correction (after Kumagai and Oba) uses a static permittivity of 13.9.", "The defect is neutral at every Fermi level, with no level found in the gap. No positive state was found to be stable in the gap. No negative state was found to be stable in the gap.", "Counting from the valence-band top, the study from r²SCAN's energies, in the same gap, has no level in the gap.", "At a charge of 0, it has 6 S at 2.79 Å, where Sc had 6 S at 2.59 Å.", "HSE06 often makes so wide a gap too narrow, by a few tenths of an eV or, in the widest, by over 2 eV, so levels may lie further from one edge or both than is given, and one just inside the true gap may be missed."]}, "run_times": {"this_property": ["Our DFT code, r²SCAN single point (14 atoms, 3×3×3 k-mesh): 5 s on 4 vCPUs (AMD EPYC).", "Our DFT code, HSE06 single point (14 atoms, 3×3×3 k-mesh): 14 s on 16 vCPUs (AMD EPYC).", "Our DFT code, r²SCAN single point with band energies (14 atoms, 4×4×4 k-mesh, bands at 4 k-points): 10 s on 4 vCPUs (AMD EPYC).", "Our DFT code, r²SCAN DFPT Γ-point phonons, permittivity and Born charges with their ground state (14 atoms, 4×4×4 k-mesh, further k-points of its own for the field's response): 40 s on 16 vCPUs (AMD EPYC).", "pydefect, finite-size charge corrections, 16 runs: 2 to 3 s each on 4 vCPUs (AMD EPYC), summing to 42 s.", "Its runs, timed or not, include those on the perfect crystal, and the semilocal search for the defect's structures."]}}